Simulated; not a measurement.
{"formula": "C7H6AuCl3N2", "space_group": "Cc", "property": "band gap", "method": {"name": "HSE06, without phonons or spin–orbit coupling, but for the values that name the coupling", "program": "dft", "known_error": ""}, "notes": ["HSE06's band edges were sought on its k-mesh, at points where the ground state's bands lie at or near their edges, and where its own levels pointed to a narrower gap. So a place that symmetry doesn't fix is usually taken from those bands, and is only rough.", "The change that spin–orbit coupling makes to the gap is from HSE06 made self-consistent with it.", "Coordinates of k are in the reciprocal axes of the conventional cell."], "structure": {"cell": {"a": 8.335, "b": 20.826, "c": 6.397, "beta": 114.71}, "sites": [["Au", "4a", -0.0022, 0.1967, 0.0025], ["C", "4a", 0.0514, 0.4824, 0.9576], ["C", "4a", 0.0943, 0.0391, 0.7873], ["C", "4a", 0.1148, 0.1044, 0.7598], ["C", "4a", 0.2395, 0.0008, 0.3504], ["C", "4a", 0.2781, 0.1302, 0.7942], ["C", "4a", 0.4047, 0.0248, 0.8893], ["C", "4a", 0.4239, 0.0906, 0.8597], ["N", "4a", 0.1664, 0.4459, 0.0129], ["N", "4a", 0.4665, 0.3533, 0.204], ["H", "4a", 0.0517, 0.3898, 0.3889], ["H", "4a", 0.2249, 0.0519, 0.3699], ["H", "4a", 0.2916, 0.1812, 0.7732], ["H", "4a", 0.3492, 0.3785, 0.1412], ["H", "4a", 0.4628, 0.3193, 0.0856], ["H", "4a", 0.4665, 0.4802, 0.2592], ["Cl", "4a", 0.0651, 0.2464, 0.3477], ["Cl", "4a", 0.0839, 0.286, 0.8653], ["Cl", "4a", 0.3951, 0.3911, 0.6272]], "relaxed_in": "r²SCAN+rVV10", "starting_structure": "a measured one from the Crystallography Open Database"}, "values": {"band_gap_eV": 2.61, "gap_type": "indirect", "valence_top_at": "zone-boundary point k = (0, 1, 0)", "conduction_bottom_at": "near k = (0.29, 0, −0.48)", "least_direct_gap_eV": 2.84, "least_direct_gap_at": "near k = (0.63, 0.95, −0.39)", "band_gap_with_spin_orbit_eV": 2.66, "least_direct_gap_with_spin_orbit_eV": 2.88}, "ground_state": {"method": "r²SCAN+rVV10", "program": "dft", "energy_above_hull_meV_per_atom": 261, "band_gap_eV": 1.91, "band_gap_with_spin_orbit_eV": 1.94, "magnetic_order": "none"}, "run_times": {"this_property": ["HSE06 single point with band energies, 2 runs (38 atoms): 28 s (9 k-points, bands at 3 k-points) and 55 s (20 k-points, bands at 6 k-points) on 16 vCPUs.", "HSE06+SOC single point with band energies (38 atoms, 9 k-points, bands at 3 k-points): 4.0 min on 32 vCPUs (Intel Xeon).", "Together these used 2.5 vCPU-hours."]}}